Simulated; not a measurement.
{"material": "amorphous Ba₀.₇Ta₀.₃O₁.₄₅ on 4H-SiC", "family": "amorphous insulators on GaN and silicon carbide", "design": {"channel": "4H-SiC", "host": "Ba", "guest": "Ta", "share": 0.3, "nitrogen": 0}, "what": "one cell of amorphous Ba₀.₇Ta₀.₃O₁.₄₅", "formula": "Ba28Ta12O58", "method": "Quenched from the melt with the learned potential PET-MAD, which also gave the vibrations, and relaxed with its cell in r²SCAN (our DFT code). The gap with vibrations is from one snapshot, so its difference from the gap at rest is noisy. A gap is at Γ. It passes over one filled level for every 20 anions, and up to as many empty ones that are spread over fewer than ten atoms. Our DFT code is version 0.2.0, and VASP is version 6.6.1, in our patched build r10. PET-MAD gives forces in two ways, as the gradient of its energy and by a quicker direct prediction, which needn't agree with it. This cell was quenched with the gradient, and the glasses in the method's own check against measurements with the direct forces. The optical permittivity is from r²SCAN in VASP.", "check_against_measurements": {"summary": "Barriers for holes were compared with 18 photoemission values from three groups, mostly of simple oxides on GaN. A change of insulator within one group's values was 0.63 eV off, against 1.03 eV for predicting no change, but among the metal oxides alone it was hardly better than predicting no change. Barriers for electrons failed the same check (1.6 eV off, no better than no change), and oxynitrides, the interface's own dipole and the other properties are unchecked.", "properties": {"barrier for holes": {"bar": "missed, with an error in a change of 0.63 eV, where 0.5 was allowed and predicting no change gives 1.03", "least_change_taken_as_resolved": "0.65 eV"}}, "failed": {"barrier for electrons": "an error in a change of 1.63 eV, against a bar of 0.50 and 1.60 for predicting no change"}}, "known_limit": "Against 12 measured cases on GaN and SiC, ten of this method's conduction edges were within about 0.8 eV, as often high as low. MgO's was about 3 eV too low, and that of an oxide of Al and Ti 1.5 eV too high. So a change in the barrier for electrons between insulators was no better than predicting none.", "caveats": ["By our own rule, a cell is partly crystallised if its cations' strongest Bragg peak is over half a perfect crystal's. Glassy ones have 0.15 to 0.4 of it, and some lie between.", "The hybrid's gaps of these glasses can miss those of real films by about 2 eV either way. Silica's is 9.9 eV against a measured 8.9 (Afanas'ev and Stesmans, 2000), and MgO's barriers on GaN are 2.3 eV for holes and 0.1 for electrons, against a measured 1.2 and 2.8 (Supardan and colleagues, 2019)."], "quench_ps": 14.1, "partly_crystallised": false, "density_g_cm3": 5.669, "optical_permittivity_zz": 3.216, "gap_ev": {"r2scan": 3.205, "hse06": 4.092, "dielectric_dependent_pbe0": 5.319, "dielectric_dependent_pbe0_with_vibrations": 5.386}, "cations": {"Ba": {"anions_around": 5.857, "median_bond_angstrom": 2.722}, "Ta": {"anions_around": 4.583, "median_bond_angstrom": 1.876}}, "largest_force_left_ev_angstrom": 0.02, "structure_from_learned_potential": {"lattice_angstrom": [[12.748, 0.0, 0.0], [0.0, 12.748, 0.0], [0.0, 0.0, 12.748]], "sites_fractional": [["O", 0.1909, 0.6227, 0.5945], ["O", 0.7742, 0.2933, 0.0102], ["O", 0.4867, 0.1255, 0.2396], ["O", 0.6764, 0.1062, 0.9814], ["Ba", 0.9049, 0.2752, 0.7249], ["Ta", 0.7581, 0.5266, 0.8092], ["O", 0.2367, 0.8677, 0.4949], ["Ba", 0.5314, 0.9834, 0.0516], ["Ba", 0.4482, 0.2681, 0.1031], ["O", 0.686, 0.3885, 0.8398], ["O", 0.8851, 0.4967, 0.2376], ["Ba", 0.8103, 0.1324, 0.1433], ["O", 0.2779, 0.2501, 0.5713], ["O", 0.6677, 0.0447, 0.3141], ["O", 0.603, 0.8652, 0.8878], ["Ba", 0.7633, 0.8528, 0.2702], ["Ta", 0.6795, 0.2424, 0.9079], ["O", 0.601, 0.8355, 0.1534], ["Ba", 0.3066, 0.4392, 0.5962], ["Ta", 0.9563, 0.6198, 0.2042], ["O", 0.1236, 0.3807, 0.9458], ["O", 0.3071, 0.3408, 0.8085], ["Ba", 0.6781, 0.7178, 0.0014], ["O", 0.9309, 0.9565, 0.1954], ["Ba", 0.1451, 0.9962, 0.8286], ["Ba", 0.3406, 0.1809, 0.4], ["Ta", 0.2348, 0.4327, 0.2594], ["O", 0.8863, 0.8844, 0.9857], ["Ba", 0.4437, 0.6761, 0.1611], ["O", 0.3162, 0.9681, 0.977], ["O", 0.5319, 0.261, 0.9194], ["Ta", 0.2112, 0.6831, 0.7249], ["Ta", 0.3336, 0.9228, 0.5917], ["Ba", 0.6414, 0.7533, 0.6618], ["Ba", 0.9753, 0.5759, 0.6383], ["Ba", 0.7654, 0.9802, 0.847], ["Ta", 0.1626, 0.3303, 0.8146], ["O", 0.2537, 0.4751, 0.3971], ["Ba", 0.4173, 0.8094, 0.8475], ["O", 0.7856, 0.8984, 0.6499], ["O", 0.0328, 0.5915, 0.0825], ["Ta", 0.2516, 0.8791, 0.0716], ["Ba", 0.1327, 0.1713, 0.1711], ["Ba", 0.6895, 0.4691, 0.1423], ["Ba", 0.4866, 0.926, 0.3322], ["O", 0.6055, 0.2975, 0.2062], ["O", 0.6375, 0.7881, 0.4274], ["O", 0.3231, 0.6196, 0.7922], ["O", 0.1081, 0.1975, 0.7907], ["O", 0.1459, 0.1214, 0.365], ["O", 0.0975, 0.6448, 0.806], ["O", 0.9924, 0.9901, 0.6954], ["O", 0.4864, 0.3753, 0.659], ["O", 0.0359, 0.6851, 0.3082], ["O", 0.8173, 0.4552, 0.688], ["Ba", 0.6379, 0.3972, 0.5615], ["Ba", 0.9483, 0.7019, 0.9271], ["O", 0.3421, 0.8776, 0.1869], ["O", 0.2376, 0.8261, 0.7274], ["Ba", 0.9534, 0.3883, 0.0532], ["O", 0.9899, 0.7692, 0.6004], ["O", 0.9175, 0.2258, 0.5434], ["O", 0.5803, 0.5897, 0.5331], ["O", 0.0962, 0.4126, 0.2316], ["Ta", 0.9999, 0.9407, 0.065], ["Ta", 0.9255, 0.8972, 0.6059], ["O", 0.4419, 0.8375, 0.6463], ["O", 0.8355, 0.6516, 0.7656], ["O", 0.4288, 0.7057, 0.3743], ["O", 0.4093, 0.0097, 0.502], ["O", 0.56, 0.2243, 0.4418], ["O", 0.0111, 0.0702, 0.0068], ["O", 0.3005, 0.7484, 0.0191], ["O", 0.2968, 0.3029, 0.23], ["O", 0.2829, 0.0277, 0.682], ["O", 0.851, 0.7063, 0.1544], ["Ba", 0.1104, 0.1429, 0.5669], ["Ba", 0.4903, 0.4593, 0.8494], ["O", 0.1414, 0.9565, 0.152], ["O", 0.7357, 0.1779, 0.7848], ["O", 0.9242, 0.9592, 0.4734], ["O", 0.1057, 0.8479, 0.9942], ["Ba", 0.4174, 0.1954, 0.6993], ["O", 0.759, 0.2282, 0.3404], ["Ba", 0.9387, 0.3244, 0.3548], ["Ba", 0.0877, 0.9359, 0.3479], ["Ta", 0.613, 0.1891, 0.3112], ["Ba", 0.2221, 0.6833, 0.4063], ["O", 0.9574, 0.2405, 0.1839], ["O", 0.6112, 0.5908, 0.2932], ["O", 0.5492, 0.5661, 0.0362], ["O", 0.2886, 0.5356, 0.1715], ["Ba", 0.7747, 0.101, 0.5], ["O", 0.1003, 0.4113, 0.7116], ["O", 0.8163, 0.5363, 0.9461], ["Ta", 0.5645, 0.6634, 0.4086], ["Ba", 0.2098, 0.5708, 0.9865], ["O", 0.6302, 0.5985, 0.7959]]}, "structure_after_r2scan": {"lattice_angstrom": [[12.603, -0.08, -0.4], [-0.08, 13.047, -0.049], [-0.4, -0.049, 12.384]], "sites_fractional": [["O", 0.1742, 0.6249, 0.5769], ["O", 0.7743, 0.307, 0.0063], ["O", 0.4693, 0.1333, 0.2301], ["O", 0.6716, 0.1236, 0.9719], ["Ba", 0.9074, 0.2928, 0.7448], ["Ta", 0.7518, 0.5372, 0.8061], ["O", 0.2531, 0.86, 0.4964], ["Ba", 0.5381, 0.9966, 0.0605], ["Ba", 0.411, 0.2762, 0.0897], ["O", 0.6789, 0.4023, 0.8314], ["O", 0.8837, 0.5133, 0.2381], ["Ba", 0.8181, 0.1451, 0.1418], ["O", 0.267, 0.2535, 0.5701], ["O", 0.6648, 0.0576, 0.2689], ["O", 0.6076, 0.8759, 0.8965], ["Ba", 0.7722, 0.8724, 0.2765], ["Ta", 0.6721, 0.256, 0.9006], ["O", 0.5855, 0.836, 0.1613], ["Ba", 0.296, 0.4372, 0.59], ["Ta", 0.9664, 0.6289, 0.2073], ["O", 0.2262, 0.2072, 0.992], ["O", 0.2902, 0.3547, 0.8261], ["Ba", 0.6852, 0.7323, 0.0163], ["O", 0.9294, 0.9709, 0.1874], ["Ba", 0.1584, 0.9892, 0.8285], ["Ba", 0.3498, 0.1684, 0.4099], ["Ta", 0.2466, 0.4304, 0.2589], ["O", 0.8737, 0.8777, 0.9776], ["Ba", 0.4379, 0.6566, 0.1602], ["O", 0.3259, 0.9369, 0.0017], ["O", 0.524, 0.2754, 0.9103], ["Ta", 0.2051, 0.6817, 0.713], ["Ta", 0.3503, 0.919, 0.6001], ["Ba", 0.6547, 0.7647, 0.6616], ["Ba", 0.9443, 0.6001, 0.6104], ["Ba", 0.7576, 0.9956, 0.8474], ["Ta", 0.1762, 0.2804, 0.8732], ["O", 0.3094, 0.4913, 0.3828], ["Ba", 0.426, 0.7895, 0.8627], ["O", 0.7755, 0.9444, 0.6417], ["O", 0.0395, 0.5981, 0.0838], ["Ta", 0.239, 0.8524, 0.0773], ["Ba", 0.1315, 0.1518, 0.1773], ["Ba", 0.6847, 0.4694, 0.1318], ["Ba", 0.4794, 0.9103, 0.3288], ["O", 0.5866, 0.3066, 0.1947], ["O", 0.6572, 0.7965, 0.4282], ["O", 0.3133, 0.6078, 0.782], ["O", 0.1124, 0.1909, 0.7722], ["O", 0.1619, 0.0921, 0.3728], ["O", 0.0867, 0.6438, 0.785], ["O", 0.0152, 0.9624, 0.6715], ["O", 0.4729, 0.3799, 0.6542], ["O", 0.0493, 0.6946, 0.3167], ["O", 0.8201, 0.4647, 0.6902], ["Ba", 0.6334, 0.3963, 0.5705], ["Ba", 0.9514, 0.7055, 0.9223], ["O", 0.3047, 0.8262, 0.215], ["O", 0.2427, 0.8192, 0.7305], ["Ba", 0.954, 0.4014, 0.0626], ["O", 0.9066, 0.7741, 0.5506], ["O", 0.9198, 0.2459, 0.5535], ["O", 0.6245, 0.5918, 0.5259], ["O", 0.1037, 0.453, 0.2562], ["Ta", 0.9914, 0.9408, 0.0563], ["Ta", 0.9031, 0.9111, 0.5829], ["O", 0.452, 0.8292, 0.661], ["O", 0.8254, 0.6615, 0.7571], ["O", 0.4542, 0.7031, 0.3755], ["O", 0.4309, 0.9988, 0.5119], ["O", 0.5706, 0.2184, 0.4342], ["O", 0.9959, 0.0642, 0.9899], ["O", 0.2793, 0.7254, 0.0159], ["O", 0.2754, 0.2917, 0.2526], ["O", 0.3027, 0.0228, 0.6919], ["O", 0.8688, 0.7243, 0.157], ["Ba", 0.1013, 0.1386, 0.5598], ["Ba", 0.484, 0.4727, 0.848], ["O", 0.1341, 0.9436, 0.15], ["O", 0.7245, 0.1992, 0.7724], ["O", 0.9045, 0.9821, 0.4534], ["O", 0.0968, 0.8487, 0.9816], ["Ba", 0.4093, 0.2048, 0.7133], ["O", 0.7573, 0.2379, 0.325], ["Ba", 0.9344, 0.3437, 0.3599], ["Ba", 0.0895, 0.9185, 0.3501], ["Ta", 0.6055, 0.195, 0.2914], ["Ba", 0.2466, 0.6871, 0.3935], ["O", 0.9705, 0.2575, 0.1931], ["O", 0.6321, 0.6038, 0.2773], ["O", 0.5476, 0.5811, 0.0247], ["O", 0.3068, 0.4813, 0.1347], ["Ba", 0.7648, 0.1292, 0.5034], ["O", 0.0737, 0.3765, 0.9029], ["O", 0.8134, 0.5484, 0.9478], ["Ta", 0.5953, 0.6678, 0.4019], ["Ba", 0.2014, 0.5494, 0.9615], ["O", 0.6225, 0.6066, 0.7883]]}, "run_times": ["r²SCAN and HSE06 on the channel's crystal in our DFT code (8 atoms): 8 s on 16 vCPUs (Intel Xeon).", "melt and quench of the insulator on the channel with PET-MAD, 10 runs (263 atoms): 556 to 2,105 s each on 16 vCPUs (AMD EPYC, Intel Xeon).", "r²SCAN relaxation of the stack in our DFT code, 10 runs (359 atoms): 225 to 705 s each on 16 vCPUs (Intel Xeon).", "melt, quench and vibrations of the glass with PET-MAD, on its energy's gradient, 6 runs (98 atoms): 1,800 to 1,839 s each on 4 vCPUs (Intel Xeon).", "r²SCAN relaxation of the glass in our DFT code, 6 runs (98 atoms): 556 to 1,153 s each on 16 vCPUs (AMD EPYC, Intel Xeon).", "levels of the glass in our DFT code, once with HSE06 and twice with dielectric-dependent PBE0, 6 runs (98 atoms): 364 to 1,036 s each on 16 vCPUs (AMD EPYC, Intel Xeon)."]}